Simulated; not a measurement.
{"formula": "ScHf2AlC", "space_group": "P4/mmm", "property": "Bader charges", "method": {"name": "r²SCAN, with Bader's analysis of the density", "program": "our DFT code", "known_error": "In our tests on over 100 crystals, our DFT code's and VASP's mean charges of an element differed by 0.01 e in the median, and by about 0.3 e at most, in perchlorates, where our DFT code's match a calculation with all the electrons."}, "notes": ["A Bader charge is not an oxidation state: in a salt it's usually smaller, and in an alloy it also counts how the atoms share the space.", "Our own script averages the atoms' charges, and gives any maximum of the density on a bond between two like atoms of a non-metal or metalloid to those atoms.", "Electrons between the atoms, as in an electride, count as an atom's unless the density has a maximum there.", "The values leave out spin–orbit coupling."], "values": {"mean_charges_e": {"Sc": 1.49, "Hf": 1.23, "Al": -1.52, "C": -2.43}, "mean_basin_volumes_Å3": {"Sc": 11.1, "Hf": 16.9, "Al": 28.4, "C": 14.9}}, "structure": {"cell": {"a": 4.458, "c": 4.445}, "sites": [["Sc", "1a", 0, 0, 0], ["Hf", "2e", 0, 0.5, 0.5], ["Al", "1c", 0.5, 0.5, 0], ["C", "1b", 0, 0, 0.5]], "relaxed_in": "r²SCAN", "starting_structure": "a calculated one from the Alexandria database"}, "ground_state": {"method": "r²SCAN", "program": "our DFT code", "energy_above_hull_meV_per_atom": 77, "magnetic_order": "none"}, "run_times": {"this_property": ["Our DFT code, r²SCAN single point with Bader charges (5 atoms, 972 k-points): 14 s on 4 vCPUs (AMD EPYC)."]}}